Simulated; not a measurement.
{"formula": "ZrO2", "space_group": "P4_2/nmc", "property": "a dopant's or impurity's charge states, levels and formation energy", "of": {"defect": "Al on Zr's site"}, "series": ["Guests on Zr's site in ZrO2 (P4_2/nmc)", "Al on Zr's site in different crystals"], "results": {"r²SCAN": {"method": {"name": "r²SCAN supercell at one k-point, searched from several starting structures in PBEsol, corrected for its size, and set against HSE06's band edges, with the energies of the states that are stable or nearly so from a larger supercell of 144 atoms", "program": "VASP 6.6.1 for the supercells and the alignment of the band edges, and our DFT code for the host's permittivities, gap in HSE06 and competing phases, with our own scripts for the search, the relaxations and the size correction", "known_error": "As it's run here, 23 levels of single acceptors were 0.20 eV from measured ones on average, or 48% of their mean depth, and mostly too deep. It gave no value for 1 more, which may be the harder ones. The tests of the method as it's run here weren't blind: the calculation, and our rules for which values count, were refined after results on those cases had been seen, though nothing was fitted to them. With earlier builds and no larger supercell, a blind test missed our pass mark on 15 acceptors, whose depths were 0.20 eV from measured ones on average (75% of the mean depth), and mostly too large. Formation energies were checked only for 8 interstitial 3d metals in Si, and were 0.43 eV (16%) from measured ones on average, and mostly too low.", "formation_energies": "They are VASP's, all raised by 0.01 eV, which is our DFT code's difference from it on single points at a charge of −1, each with its own elements. That is because VASP's PAW files here are lighter."}, "values": {"host_band_gap_in_HSE06_eV": 5.71, "stable_charges": [3, 1, -1], "transition_levels": [{"charges": "+3/+1", "above_valence_band_eV": 1.41, "below_conduction_band_eV": 4.3}, {"charges": "+1/-1", "above_valence_band_eV": 1.43, "below_conduction_band_eV": 4.28}], "formation_energy_with_fermi_level_at_valence_band_top_eV": {"+3": -2.08, "+2": -0.39, "+1": 0.74, "0": 2.58, "-1": 3.6}, "formation_energy_with_fermi_level_in_mid_gap_eV": 0.74, "growth_for_these_energies": {"favours_the_defect": "most", "chemical_potentials_from_elements_at_0_K_eV": {"Al": -6.62, "Zr": -8.96}, "in_equilibrium_with": ["O₂ gas at 1000 K and 1 bar", "solid Al₂O₃ from the Materials Project"]}, "capture_of_a_carrier": {"charge_before": 0, "captures": "electron", "zero_phonon_line_eV": 4.7, "relaxation_energy_eV": 1.78, "mean_phonon_energy_meV": 51, "huang_rhys_factor": 35.1, "classical_barrier_to_nonradiative_capture_eV": 1.19, "emission_peak_if_radiative_eV": 2.91, "emission_width_at_300_K_eV": 0.82}, "further_charges_may_be_stable": true}, "bader_charges": {"method": "Bader's partition of r²SCAN's density in our DFT code, on VASP's structures and spins, in units of e. They are usually much smaller than formal charges.", "by_the_cell's_charge": {"+3": {"guest": 2.61, "atom_that_it_replaces": 2.7, "nearest_neighbours": [{"element": "O", "count": 6, "mean_charge": -1.2, "in_the_perfect_crystal": -1.35}]}, "+1": {"guest": 2.59, "atom_that_it_replaces": 2.7, "nearest_neighbours": [{"element": "O", "count": 5, "mean_charge": -1.32, "in_the_perfect_crystal": -1.35}]}, "−1": {"guest": 2.58, "atom_that_it_replaces": 2.7, "nearest_neighbours": [{"element": "O", "count": 4, "mean_charge": -1.5, "in_the_perfect_crystal": -1.35}]}}}, "second_code": {"method": "Our DFT code repeated the stable states in r²SCAN as single points on VASP's structures and spins, with its own PAW files and its own energies of the elements. It then searched each for a lower electronic state, with the spin free and the atoms held. The structures, the band edges, any change in a larger supercell and any hydrogen-like estimate are taken from the first calculation, so those aren't checked.", "levels_above_valence_band": {"(+3/+1)": {"VASP_eV": 1.41, "dft_eV": 1.43, "difference_as_percent_of_the_gap": 0.4}, "(+1/−1)": {"VASP_eV": 1.43, "dft_eV": 1.44, "difference_as_percent_of_the_gap": 0.2}}, "formation_energy_from_the_elements_in_mid_gap": {"VASP_eV": 3.08, "dft_eV": 3.08, "difference_as_percent": 0.2}, "search_by_charge": {"+3": "It found no state more than 0.05 eV lower.", "+1": "It found no state more than 0.05 eV lower.", "−1": "It found no state more than 0.05 eV lower."}}}, "HSE06": {"method": {"name": "HSE06 supercell at one k-point, with the atoms relaxed from where r²SCAN left them after a search in PBEsol, and corrected for its size, with r²SCAN's changes of energy in a larger supercell of 144 atoms", "program": "Our DFT code, after the semilocal runs in VASP 6.6.1, with our own scripts for the search, the relaxations and the size correction", "known_error": "As it's run here, 22 levels of single acceptors were 0.12 eV from measured ones on average, or 29% of their mean depth. It gave no value for 2 more, which may be the harder ones. The tests of the method as it's run here weren't blind: the calculation, and our rules for which values count, were refined after results on those cases had been seen, though nothing was fitted to them."}, "values": {"host_band_gap_eV": 5.71, "stable_charges": [3, 1, -1], "transition_levels": [{"charges": "+3/+1", "above_valence_band_eV": 1.53, "below_conduction_band_eV": 4.18}, {"charges": "+1/-1", "above_valence_band_eV": 1.56, "below_conduction_band_eV": 4.14}], "further_charges_may_be_stable": true}}, "DD-RSH-CAM": {"method": {"name": "DD-RSH-CAM supercell at one k-point, with the atoms relaxed from where r²SCAN left them after a search in PBEsol, and corrected for its size, with r²SCAN's changes of energy in a larger supercell of 144 atoms", "program": "Our DFT code, after the semilocal runs in VASP 6.6.1, with our own scripts for the search, the relaxations and the size correction", "known_error": "As it's run here, 20 levels of single acceptors were 0.53 eV from measured ones on average, or 122% of their mean depth, and mostly too deep. We count that as a miss. It gave no value for 4 more, which may be the harder ones. The tests of the method as it's run here weren't blind: the calculation, and our rules for which values count, were refined after results on those cases had been seen, though nothing was fitted to them."}, "values": {"host_band_gap_eV": 6.64, "stable_charges": [3, 1, -1], "transition_levels": [{"charges": "+3/+1", "above_valence_band_eV": 2.12, "below_conduction_band_eV": 4.52}, {"charges": "+1/-1", "above_valence_band_eV": 2.23, "below_conduction_band_eV": 4.41}], "further_charges_may_be_stable": true}}}, "formation_energy_from_the_elements_in_mid_gap": {"about": "The guest comes from its element at 0 K, and any atom that it replaces returns to its own, so no compound limits their chemical potentials. The Fermi level is in the middle of HSE06's gap, and each method has its own lowest charge there. The elements have r²SCAN's structures and magnetic orders in each method, but for weak moments and moves worth under 0.05 eV, and any change that r²SCAN found in a larger supercell is added in each. Unless it's noted otherwise, the r²SCAN and rev-vdW-DF2 values are VASP's, shifted by our DFT code's difference from it on single points in r²SCAN. The HSE06 value comes from the same code and supercells as its levels, with no dispersion forces. The rev-vdW-DF2 value comes from single points in VASP on r²SCAN's structures and spins, at each charge within 0.5 eV of the lowest in r²SCAN. HSE06's and rev-vdW-DF2's formation energies haven't been checked against measurements. HSE06's value rests on elemental Zr, and a hybrid is poorly suited to a metal with partly filled d bands.", "r²SCAN": {"program": "VASP, shifted towards our DFT code", "charge": -1, "energy_eV": 3.08}, "HSE06": {"program": "our DFT code", "charge": -1, "energy_eV": 3.19, "by_charge_with_fermi_level_at_valence_band_top_eV": {"+3": -0.15, "+1": 2.91, "−1": 6.04}}, "rev-vdW-DF2": {"program": "VASP, shifted towards our DFT code", "charge": -1, "energy_eV": 2.77}, "agreement": {"on_the_sign": "they agree", "spread_eV": 0.42, "spread_as_percent_of_the_mean_size": 14}}, "explaining_quantities": {"about": "These are for the first supercell, and the charges that came out stable, except those whose energy is only an estimate. Each functional relaxes from the last one's structure, and stops once it's predicted to gain under 8 meV more (16 in r²SCAN, after its first step), so distances may be a few hundredths of an Å off its own minimum, or still the last one's. One k-point can split bonds that should be equal, by as much as 6% for a soft centre in a narrow gap, and so a splitting of that size doesn't show a real distortion. A guest's move off its site may be false too. Orbitals are Kohn–Sham ones at the supercell's one k-point, which misses the band edges, and count from that functional's own valence-band top with no correction for the cell's charge, so they aren't transition levels. The nearest atoms needn't all be bonded.", "host_band_edges_on_r²SCAN's_structure_with_the_mean_potentials_aligned": {"r²SCAN": {"valence_band_top_eV": 0.0, "conduction_band_bottom_eV": 4.59}, "HSE06": {"valence_band_top_eV": -0.72, "conduction_band_bottom_eV": 4.99}}, "host_static_permittivity_in_r²SCAN_principal_values": [18.0, 76.2, 76.2], "r²SCAN": {"moments_and_shares": "within VASP's atomic spheres", "nearest_atoms_of_the_replaced_atom_Å": {"O": [2.08, 2.08, 2.08, 2.08, 2.39, 2.39, 2.39, 2.39]}, "by_charge": {"+3": {"nearest_atoms_Å": {"O": [1.95, 1.97, 2.0, 2.0, 2.61, 2.64]}, "guest_off_its_site_Å": 0.45, "largest_move_of_a_host_atom_Å": 1.26, "the_cell's_moment_μB": 0, "highest_filled_orbital": {"eV": 0.45, "percent_on_the_guest": 0}, "lowest_empty_orbital": {"eV": 4.42, "percent_on_the_guest": 0}}, "+1": {"nearest_atoms_Å": {"O": [1.84, 1.84, 1.96, 1.97, 2.52, 2.78, 2.83]}, "guest_off_its_site_Å": 0.54, "largest_move_of_a_host_atom_Å": 1.21, "the_cell's_moment_μB": 0, "highest_filled_orbital": {"eV": 0.02, "percent_on_the_guest": 0}, "lowest_empty_orbital": {"eV": 4.05, "percent_on_the_guest": 0}}, "-1": {"no_atom_moved_in_this_functional": true, "nearest_atoms_Å": {"O": [1.84, 1.85, 1.85, 1.85, 2.65, 2.66, 2.67, 2.67]}, "guest_off_its_site_Å": 0.0, "largest_move_of_a_host_atom_Å": 0.29, "the_cell's_moment_μB": 0, "highest_filled_orbital": {"eV": -0.08, "percent_on_the_guest": 0}, "lowest_empty_orbital": {"eV": 4.74, "percent_on_the_guest": 0}}}}, "HSE06": {"moments_and_shares": "Hirshfeld's and Voronoi's, in our DFT code", "nearest_atoms_of_the_replaced_atom_Å": {"O": [2.07, 2.07, 2.07, 2.07, 2.4, 2.4, 2.4, 2.4]}, "by_charge": {"+3": {"nearest_atoms_Å": {"O": [1.96, 1.98, 2.01, 2.02, 2.6, 2.64]}, "guest_off_its_site_Å": 0.45, "largest_move_of_a_host_atom_Å": 1.28, "the_cell's_moment_μB": 0, "highest_filled_orbital": {"eV": 0.45, "percent_on_the_guest": 0}, "lowest_empty_orbital": {"eV": 5.93, "percent_on_the_guest": 0}}, "+1": {"nearest_atoms_Å": {"O": [1.85, 1.85, 1.96, 1.98, 2.51, 2.83, 2.89]}, "guest_off_its_site_Å": 0.56, "largest_move_of_a_host_atom_Å": 1.21, "the_cell's_moment_μB": 0, "highest_filled_orbital": {"eV": -0.01, "percent_on_the_guest": 0}, "lowest_empty_orbital": {"eV": 5.68, "percent_on_the_guest": 1}}, "-1": {"nearest_atoms_Å": {"O": [1.84, 1.84, 1.84, 1.84, 2.67, 2.68, 2.68, 2.68]}, "guest_off_its_site_Å": 0.0, "largest_move_of_a_host_atom_Å": 0.3, "the_cell's_moment_μB": 0, "highest_filled_orbital": {"eV": -0.11, "percent_on_the_guest": 0}, "lowest_empty_orbital": {"eV": 5.87, "percent_on_the_guest": 0}}}}, "DD-RSH-CAM": {"moments_and_shares": "Hirshfeld's and Voronoi's, in our DFT code", "nearest_atoms_of_the_replaced_atom_Å": {"O": [2.06, 2.06, 2.06, 2.06, 2.41, 2.41, 2.41, 2.41]}, "by_charge": {"+3": {"nearest_atoms_Å": {"O": [1.85, 1.85, 1.96, 1.98, 2.02, 2.03, 2.62, 2.65]}, "guest_off_its_site_Å": 0.45, "largest_move_of_a_host_atom_Å": 1.29, "the_cell's_moment_μB": 0, "highest_filled_orbital": {"eV": 0.38, "percent_on_the_guest": 0}, "lowest_empty_orbital": {"eV": 6.88, "percent_on_the_guest": 0}}, "+1": {"nearest_atoms_Å": {"O": [1.81, 1.83, 1.83, 1.93, 1.98, 2.51, 2.87, 2.93]}, "guest_off_its_site_Å": 0.59, "largest_move_of_a_host_atom_Å": 1.23, "the_cell's_moment_μB": 0, "highest_filled_orbital": {"eV": -0.03, "percent_on_the_guest": 0}, "lowest_empty_orbital": {"eV": 6.74, "percent_on_the_guest": 1}}, "-1": {"nearest_atoms_Å": {"O": [1.83, 1.83, 1.83, 1.83, 2.69, 2.69, 2.7, 2.7]}, "guest_off_its_site_Å": 0.0, "largest_move_of_a_host_atom_Å": 0.31, "the_cell's_moment_μB": 0, "highest_filled_orbital": {"eV": -0.11, "percent_on_the_guest": 0}, "lowest_empty_orbital": {"eV": 6.82, "percent_on_the_guest": 0}}}}}, "structure": {"host": {"relaxed_in": "r²SCAN", "relaxed_by": "our DFT code", "origin_choice": 2, "cell": {"a": 3.601, "c": 5.227}, "sites": [["Zr", "2a", 0.75, 0.25, 0.75], ["O", "4d", 0.25, 0.25, 0.0532]], "starting_structure": "a calculated one from the Materials Project"}, "defect_in_r²SCAN": {"supercell_vectors_Å": [[3.601, 7.202, -5.227], [3.601, 7.202, 5.227], [7.202, -3.601, -5.227]], "the_16_nearest_atoms_from_the_guest_by_charge_Å": {"+3": [["O", -0.29, 1.48, 1.09], ["O", 1.52, -0.2, -1.07], ["O", -0.21, -1.93, -0.2], ["O", -1.95, -0.21, 0.19], ["O", 1.23, -0.42, 1.52], ["O", -0.42, 1.28, -1.48], ["O", -0.37, -1.96, -1.67], ["O", -2.02, -0.36, 1.67], ["Zr", 1.42, 1.41, 2.54], ["Zr", 1.44, 1.43, -2.59], ["Zr", -0.42, 3.27, 0.03], ["Zr", 3.33, -0.29, -0.05], ["O", 3.18, 1.46, 1.06], ["O", 1.36, 3.23, -1.13], ["Zr", -2.04, 1.57, 2.65], ["Zr", 1.59, -2.1, -2.6]], "+1": [["O", 1.25, 0.04, -1.32], ["O", -0.28, 1.7, 0.65], ["O", -0.24, -1.7, 0.67], ["O", 1.52, 0.01, 1.23], ["O", -1.96, 0.0, -0.23], ["O", -2.19, 0.02, 1.24], ["O", -0.46, -1.89, -1.98], ["O", -0.47, 1.95, -2.0], ["Zr", 3.19, 0.05, -0.41], ["Zr", 1.41, 1.82, 2.25], ["Zr", 1.43, -1.82, 2.26], ["Zr", -0.39, -3.49, -0.4], ["Zr", -0.44, 3.5, -0.39], ["Zr", 1.35, -1.73, -2.93], ["Zr", -2.22, -1.89, 2.29], ["Zr", 1.34, 1.81, -2.95]], "-1": [["O", 0.0, 1.59, 0.93], ["O", 0.01, -1.59, 0.93], ["O", 1.59, 0.0, -0.94], ["O", -1.59, -0.01, -0.94], ["O", -2.06, 0.0, 1.67], ["O", 2.07, 0.0, 1.68], ["O", 0.0, 2.07, -1.69], ["O", 0.0, -2.07, -1.69], ["Zr", -3.49, 0.0, 0.0], ["Zr", 3.5, 0.0, 0.0], ["Zr", 0.0, 3.5, -0.01], ["Zr", 0.0, -3.5, -0.01], ["Zr", -1.81, -1.79, 2.61], ["Zr", 1.8, 1.79, 2.62], ["Zr", 1.79, -1.81, -2.62], ["Zr", -1.79, 1.8, -2.63]]}}}, "notes": {"on all the methods": ["Charges from +3 to −1 were calculated, in a supercell of 60 atoms whose images lie 9.6 Å apart. There, at one mean-value k-point, away from Γ, VASP relaxed 110 defect structures with PBEsol, and then, with r²SCAN, the best at each charge that the defect held. A relaxation stops, often at its first step in the second functional, once it is predicted to gain under 4 meV more in the first or 8 meV in the second (16 after its first step), and that gain is counted. One that runs out of steps may have up to 50 meV left. The size correction (after Kumagai and Oba) uses a static permittivity of 18 to 76 by axis. Of the structures in PBEsol, 40 began from random distortions, at charges of +3, +2, +1 and −1, and 18 of these came to no usable end. Where PBEsol left other forms near the best there, the lowest few were relaxed in r²SCAN too. Next, three in PBEsol began from the best structure of a nearby charge. Last, at +3, +2 and +1, 41 in PBEsol began with two of the host's O atoms joined, which led to a lower state at a charge of +3. That stage, with its finds carried to nearby charges, lowered the first supercell's own state by 0.63 eV at +3.", "The search didn't go past a charge of +3, at which two O are bonded to each other. Such a state can often take a further hole, so a higher charge may be stable.", "This Al has no valence electron left to give once the defect's charge is −1, so at +1 and +3 the further holes are on the host's atoms.", "Only the nearest neighbours are listed, so longer bonds may be left out.", "Every value leaves out spin–orbit coupling, which in r²SCAN hardly changes the host's gap.", "The host was relaxed with its symmetry kept. On a coarser k-mesh that both codes took, VASP's gap with the supercell's PAW files differs from our DFT code's in HSE06 by +0.002 eV (+0.0%), and in DD-RSH-CAM by +0.007 eV (+0.1%).", "DD-RSH-CAM's share of exact exchange comes from the electronic permittivity in r²SCAN, and wasn't made self-consistent. Fitted to the screening in the random-phase approximation on r²SCAN's bands, its inverse range is 1.49 Å⁻¹.", "The search can still miss a lower structure. In 91 settled defects of a random sample, twelve further random starting structures at each charge that they held lowered the least energy at some Fermi level by over 0.1 eV in 11, in r²SCAN's first supercell. The median of those falls was 0.4 eV (17% of the gap), and the largest 1.9 eV. Counting unstable charges too, 27 of 424 states fell by over 0.1 eV. This record's values include no such further random structures.", "To scale any error here, 0.1 eV is 1.8% of this crystal's gap in HSE06. The tests and other runs of ours that the methods' notes cite mostly used earlier builds of the programs."], "on r²SCAN": ["Aligned by the mean electrostatic potential, HSE06's valence-band top lies 0.72 eV below r²SCAN's, and its conduction-band bottom 0.40 eV above r²SCAN's, whose gap is 4.59 eV with the supercell's settings. Unless it is said below, a deep level stays put while those edges move, so its depth changes by that edge's shift.", "With r²SCAN, VASP also relaxed the states that are stable or nearly so in a larger supercell, of 144 atoms whose images lie 12.7 Å apart, and corrected them likewise. That changed their energies by +0.20 eV at +3, +0.27 eV at +2, −0.10 eV at +1, −0.05 eV at 0 and +0.09 eV at −1. The results include those changes, while the structures and the relaxation that follows a capture are the first cell's. Any other charge takes the change of the nearest one that was repeated. Counting from the valence-band top, the first cell alone gave (+3/−1) at 1.45 eV. A still larger cell might move (+3/+1) by up to as much again, either way.", "The level (+3/+1) takes more than one electron at once (negative U), and there the charge +2 lies 0.28 eV higher. The level (+1/−1) takes more than one electron at once (negative U), and there the charge 0 lies 0.42 eV higher.", "At a charge of −1, it has 4 O at 1.85 Å, where Zr had 8 O at 2.07 to 2.40 Å (of which 4 O are now 2.66 Å away).", "At a charge of 0 the defect can capture an electron from the conduction-band bottom, which frees 4.70 eV. The atoms then move, by 3.6 amu^½ Å in mass-weighted distance, and give 1.78 eV to phonons, so the emission peaks at 2.91 eV. Of that relaxation, 0.40 eV is the correction for the cell's size, mostly for the ions' polarisation beyond it. The motion and its forces are only those within the cell. By the forces that set off that motion, the phonons' mean energy is 51 meV, and so the Huang–Rhys factor is 35. That makes the band 0.71 eV wide at half its height in the cold, and 0.82 eV at 300 K. The two states' parabolas cross 1.2 eV up, which is the classical barrier to capture without light. Any error in HSE06's gap passes into these energies. This capture is at the level (0/−1), 1.01 eV above the valence-band top and 4.70 eV below the conduction-band bottom. That isn't among the levels above, since the state at a charge of 0 misses being stable by 0.42 eV where it comes nearest. In that state, with one unpaired electron and 86% of the atoms' spin on two O, it has 5 O at 1.83 to 2.18 Å, where Zr had 8 O at 2.07 to 2.40 Å (of which 3 O are now 2.64 to 2.80 Å away), and lies 0.3 Å off the site. Stiff modes rule the phonons' mean energy, so the Huang–Rhys factor is a lower bound. In our tests of an earlier version of this method in GaN, emission peaks were 0.15 to 0.9 eV too low, or 4 to 26% of its gap.", "O₂ is taken as no richer than at 1000 K and 1 bar, and all else is at 0 K. With the Fermi level less than 0.69 eV above the valence-band top, or less than 2.11 eV below the conduction-band bottom, its energy is below zero, so it would form until it had pushed the Fermi level back.", "HSE06 often makes so wide a gap too narrow, by a few tenths of an eV or, in the widest, by over 2 eV, so levels may lie further from one edge or both than is given, and one just inside the true gap may be missed. The edges' error also passes into the formation energies of charged states, and of those with a shallow or localised carrier.", "At a charge of +3, some of the holes are in a bond between the host's own O atoms. In r²SCAN the lowest such bond that we found in the perfect crystal, calculated likewise, has its own level (+2/0) 1.22 eV above the valence-band top. To move two of the defect's holes into one far away would cost 0.39 eV at +3. The perfect crystal wasn't tried with several such bonds, which may attract each other, so a level at which a second one forms may still be the host's.", "The chemical potentials rest on energies at 0 K in r²SCAN, by our DFT code, of the elements, the host and any competing phases, each relaxed within its symmetry and searched for lower magnetic states in small cells. Those phases were picked from lists of known and predicted crystals by earlier calculations and learned potentials' estimates, so one may have been missed. Unmeasured cells that seem to be only the host with a little of the guest weren't counted.", "Between the charges +3 and +1 this Al's Bader charge changes by only 0.02 e, so the carriers that make that difference probably lie mostly on the host's atoms.", "Between the charges +1 and −1 this Al's Bader charge changes by only 0.01 e, so the carriers that make that difference probably lie mostly on the host's atoms."], "on HSE06": ["Our DFT code then relaxed the perfect cell and five of the defect's structures in HSE06, on the same lattice. The perfect cell's atoms moved by up to 0.02 Å, which gained 0.02 eV, and the defect's structures were given the same moves beforehand. The valence-band top and the gap of 5.71 eV are HSE06's by our DFT code for the crystal's own cell, whose atoms were relaxed likewise, but on a k-mesh and with its symmetry kept. That hardly changed the gap.", "At each structure's end our DFT code searched for a lower electronic state, with the net spin free. The atoms were held in that search, so it can miss a state that is lower only once they have moved. For the states that count it found none more than 0.03 eV lower.", "With r²SCAN, VASP also relaxed the states that are stable or nearly so in a larger supercell, of 144 atoms whose images lie 12.7 Å apart, and corrected them likewise. That changed their energies by +0.20 eV at +3, +0.27 eV at +2, −0.10 eV at +1, −0.05 eV at 0 and +0.09 eV at −1. HSE06 wasn't run in that cell, and its energies at those charges are given the same changes. A still larger cell might move a level by up to as much again, either way. Any other charge takes the change of the nearest one that was repeated.", "As the Fermi level rises through the gap, the defect's charge goes from +3 to +1, then −1. (+3/+1) lies 1.53 eV above the valence-band top and 4.18 eV below the conduction-band bottom. It takes more than one electron at once (negative U), and there the charge +2 lies 0.34 eV higher. (+1/−1) lies 1.56 eV above the valence-band top and 4.14 eV below the conduction-band bottom. It takes more than one electron at once (negative U), and there the charge 0 lies 0.61 eV higher.", "Counting from the valence-band top, the study from r²SCAN's energies, in the same gap, has (+3/+1) at 1.41 eV; (+1/−1) at 1.43 eV.", "At a charge of −1, it has 4 O at 1.84 Å, where Zr had 8 O at 2.07 to 2.41 Å (of which 4 O are now 2.68 Å away).", "The defect's own relaxation in HSE06 gained 0.07 eV at +3, 0.14 eV at +2, 0.04 eV at +1, 0.03 eV at 0 and 0.01 eV at −1.", "HSE06 often makes so wide a gap too narrow, by a few tenths of an eV or, in the widest, by over 2 eV, so levels may lie further from one edge or both than is given, and one just inside the true gap may be missed.", "At a charge of +3, some of the holes are in a bond between the host's own O atoms. In HSE06 the lowest such bond that we found in the perfect crystal, calculated likewise, has its own level (+2/0) 1.36 eV above the valence-band top. To move two of the defect's holes into one far away would cost 0.35 eV at +3. The perfect crystal wasn't tried with several such bonds, which may attract each other, so a level at which a second one forms may still be the host's."], "on DD-RSH-CAM": ["Our DFT code then relaxed the perfect cell and five of the defect's structures in DD-RSH-CAM, on the same lattice. The perfect cell's atoms moved by up to 0.03 Å, which gained 0.08 eV, and the defect's structures were given the same moves beforehand. The valence-band top and the gap of 6.64 eV are DD-RSH-CAM's by our DFT code for the crystal's own cell, whose atoms were relaxed likewise, but on a k-mesh and with its symmetry kept. That widened the gap by 0.03 eV. DD-RSH-CAM's share of exact exchange falls from 100% at short range to 20% at long range, which is the inverse of the crystal's electronic permittivity, and is half way between at 0.3 Å. Where a band edge is made of d levels whose shell isn't full, DD-RSH-CAM's gap can be far too wide: by 1 to 3 eV in the monoxides from MnO to NiO (Liu et al., 2020, J. Phys.: Condens. Matter 32, 015502). In our tests it is 0.7 eV too wide in TiO₂, whose shell is empty, and in LiCoO₂, whose cobalt has no moment, it is 6.5 eV where HSE06 gives 4.2.", "At each structure's end our DFT code searched for a lower electronic state, with the net spin free. The atoms were held in that search, so it can miss a state that is lower only once they have moved. For the states that count it found none more than 0.03 eV lower.", "With r²SCAN, VASP also relaxed the states that are stable or nearly so in a larger supercell, of 144 atoms whose images lie 12.7 Å apart, and corrected them likewise. That changed their energies by +0.20 eV at +3, +0.27 eV at +2, −0.10 eV at +1, −0.05 eV at 0 and +0.09 eV at −1. DD-RSH-CAM wasn't run in that cell, and its energies at those charges are given the same changes. A still larger cell might move a level by up to as much again, either way. Any other charge takes the change of the nearest one that was repeated.", "As the Fermi level rises through the gap, the defect's charge goes from +3 to +1, then −1. (+3/+1) lies 2.12 eV above the valence-band top and 4.52 eV below the conduction-band bottom. It takes more than one electron at once (negative U), and there the charge +2 lies 0.24 eV higher. (+1/−1) lies 2.23 eV above the valence-band top and 4.41 eV below the conduction-band bottom. It takes more than one electron at once (negative U), and there the charge 0 lies 0.48 eV higher.", "Counting from the valence-band top, the study from r²SCAN's energies, in HSE06's gap of 5.7 eV, has (+3/+1) at 1.41 eV; (+1/−1) at 1.43 eV. That puts (+3/+1) 4.30 eV and (+1/−1) 4.28 eV below HSE06's conduction-band bottom.", "At a charge of −1, it has 4 O at 1.83 Å, where Zr had 8 O at 2.06 to 2.42 Å (of which 4 O are now 2.69 Å away). At a charge of +1, it has 6 O at 1.81 to 2.51 Å, where Zr had 8 O at 2.06 to 2.42 Å (of which 2 O are now 2.87 to 2.93 Å away), and lies 0.6 Å off the site, and one O atom has moved 1.2 Å off its site, and two O have formed a bond of 1.43 Å. At a charge of +3, it has 6 O at 1.85 to 2.03 Å, where Zr had 8 O at 2.06 to 2.42 Å (of which 2 O are now 2.62 to 2.65 Å away), and lies 0.5 Å off the site, and 2 O atoms have moved 1.3 Å off their sites, and two O have formed a bond of 1.42 Å.", "The defect's own relaxation in DD-RSH-CAM gained 0.13 eV at +3, 0.30 eV at +2, 0.09 eV at +1, 0.09 eV at 0 and 0.02 eV at −1.", "The following capture's numbers are only for information, and aren't settled, since one of its two states isn't counted as stable. At a charge of 0 the defect can capture an electron from the conduction-band bottom, which frees 4.89 eV. The atoms then move, by 4.1 amu^½ Å in mass-weighted distance, and give 2.18 eV to phonons, so the emission peaks at 2.71 eV. Of that relaxation, 0.43 eV is the correction for the cell's size, mostly for the ions' polarisation beyond it. The motion and its forces are only those within the cell. By the forces that set off that motion, the phonons' mean energy is 50 meV, and so the Huang–Rhys factor is 43. That makes the band 0.78 eV wide at half its height in the cold, and 0.90 eV at 300 K. The two states' parabolas cross 0.84 eV up, which is the classical barrier to capture without light. Any error in DD-RSH-CAM's gap passes into these energies. This capture is at the level (0/−1), 1.75 eV above the valence-band top and 4.89 eV below the conduction-band bottom. That isn't among the levels above, since the state at a charge of 0 misses being stable by 0.48 eV where it comes nearest. In that state, with one unpaired electron and 75% of the atoms' spin on one O, it has 5 O at 1.81 to 2.15 Å, where Zr had 8 O at 2.06 to 2.42 Å (of which 3 O are now 2.72 to 2.86 Å away), and lies 0.4 Å off the site.", "At a charge of +3, some of the holes are in a bond between the host's own O atoms. In DD-RSH-CAM the lowest such bond that we found in the perfect crystal, calculated likewise, has its own level (+2/0) 1.98 eV above the valence-band top. To move two of the defect's holes into one far away would cost 0.28 eV at +3. The perfect crystal wasn't tried with several such bonds, which may attract each other, so a level at which a second one forms may still be the host's."]}, "run_times": ["HSE06 single point, with a search for lower states, in our DFT code (60 atoms): 11 s on one H200.", "HSE06 relaxation, with a search for lower states, in our DFT code (60 atoms): 10 s on one H200.", "HSE06 band edges of the host in our DFT code (6 atoms): 7 s on 16 vCPUs (AMD EPYC).", "HSE06 relaxation of the host's own cell in our DFT code (6 atoms): 18 s on 8 vCPUs (AMD EPYC).", "HSE06 band edges of the host in our DFT code (6 atoms): 16 s on 8 vCPUs (AMD EPYC).", "HSE06 relaxation, with a search for lower states, in our DFT code, 5 runs (60 atoms): 260 to 1,608 s each on 8 vCPUs (AMD EPYC, Intel Xeon).", "DD-RSH-CAM single point, with a search for lower states, in our DFT code (60 atoms): 29 s on one H200.", "DD-RSH-CAM relaxation, with a search for lower states, in our DFT code (60 atoms): 12 s on one H200.", "DD-RSH-CAM band edges of the host in our DFT code (6 atoms): 8 s on 16 vCPUs (AMD EPYC).", "DD-RSH-CAM relaxation of the host's own cell in our DFT code (6 atoms): 31 s on 8 vCPUs (Intel Xeon).", "DD-RSH-CAM band edges of the host in our DFT code (6 atoms): 13 s on 8 vCPUs (AMD EPYC).", "DD-RSH-CAM relaxation, with a search for lower states, in our DFT code, 5 runs (60 atoms): 487 to 3,257 s each on 8 vCPUs (AMD EPYC, Intel Xeon).", "DD-RSH-CAM single point, with a search for lower states, in our DFT code (60 atoms): 280 s on 8 vCPUs (Intel Xeon).", "HSE06 single point of a reference in our DFT code, 2 runs (1 to 2 atoms): 11 to 41 s each on 8 vCPUs (AMD EPYC).", "r²SCAN single point, with a search for lower states, in our DFT code, 4 runs (60 atoms): 29 to 43 s each on 8 vCPUs (AMD EPYC).", "r²SCAN single point of a reference in our DFT code, 2 runs (1 to 2 atoms): 3 to 8 s each on 8 vCPUs (AMD EPYC)."]}